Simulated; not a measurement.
{"formula": "Pb3Bi(PO4)3", "space_group": "Cc", "property": "relaxed structure and ground state", "method": {"name": "r²SCAN+D3", "program": "dft", "in_general": "The crystal is relaxed with density functional theory in a plane-wave PAW code, using r²SCAN+D3, with spin. That is r²SCAN, a meta-GGA functional, with the D3(BJ) correction for dispersion forces. DFT starts from a learned potential's guess (PET-MAD or PET-OMat) where that lies near the starting structure, and from the starting structure too where the guess goes far. A few collinear magnetic orders are tried wherever a moment survives, and the relaxation keeps the starting symmetry unless such an order lowers it. All this is at 0 K, for perfectly ordered crystals, without zero-point energy, spin–orbit coupling or a Hubbard U. D3 adds an attraction between pairs of atoms, whose strength goes by their elements and their numbers of neighbours. It is used with Becke–Johnson damping and without its three-body term. D4 has one, but its pair terms differ too, since they depend on charges and have other fitted numbers. In the binding between layers, chains or molecules, that difference outweighed the triples in about half of 38 crystals that we compared. For some elements the pairs' strength can change abruptly with the number of neighbours, which put steps of up to 75 meV per atom in the energies of their measured crystals as we scaled the cells. Such steps turned up with Cr, Mn, Fe, Co, Ni, Ge, Mo, Tc, Ru, Pd, In, Sn, W, Re, Tl and Pb, though seldom with some of them.", "caveats": ["Spin–orbit coupling, which is left out, may narrow this gap. In our tests on 266 insulators with bismuth, pooled over methods from PBE and r²SCAN to hybrids and G₀W₀, it took 0.45 eV off the gap in the median, and up to 1.7.", "The real crystal is cubic, with Pb and Bi mixed on one site. This is an ordered model of it."]}, "notes": ["The dispersion term of r²SCAN+D3 can change abruptly with an atom's number of neighbours. As we scaled measured crystals' cells, this put steps of up to 6 meV per atom in the energies of some with Pb. We didn't check this crystal or its elements' references for such a step. One could make its cell and energy wrong."], "structure": {"cell": {"a": 10.368, "b": 14.639, "c": 8.966, "beta": 125.25}, "sites": [["Pb", "4a", 0, 0.0046, 0], ["Pb", "4a", 0.0792, 0.4304, 0.8631], ["Pb", "4a", 0.1113, 0.2524, 0.2119], ["Bi", "4a", 0.3302, 0.1696, 0.8575], ["P", "4a", 0.2503, 0.3701, 0.6104], ["P", "4a", 0.3132, 0.0618, 0.4853], ["P", "4a", 0.4454, 0.3102, 0.2288], ["O", "4a", 0.0452, 0.1253, 0.6959], ["O", "4a", 0.0783, 0.3448, 0.4491], ["O", "4a", 0.1558, 0.0768, 0.3005], ["O", "4a", 0.2549, 0.403, 0.7756], ["O", "4a", 0.269, 0.3344, 0.103], ["O", "4a", 0.2877, 0.0731, 0.6392], ["O", "4a", 0.3055, 0.446, 0.5417], ["O", "4a", 0.3522, 0.2831, 0.6616], ["O", "4a", 0.3726, 0.0378, 0.0029], ["O", "4a", 0.4402, 0.1274, 0.5135], ["O", "4a", 0.4683, 0.2112, 0.1873], ["O", "4a", 0.5019, 0.3199, 0.4287]], "relaxed_in": "r²SCAN+D3", "starting_structure": "a calculated one from the Materials Project", "before_relaxation": {"space_group": "Cc", "cell": {"a": 10.587, "b": 14.959, "c": 9.133, "beta": 125.32}, "sites": [["Pb", "4a", 0, 0.0028, 0], ["Pb", "4a", 0.0849, 0.427, 0.8633], ["Pb", "4a", 0.1113, 0.2498, 0.2033], ["Bi", "4a", 0.339, 0.1659, 0.8565], ["P", "4a", 0.2539, 0.3718, 0.611], ["P", "4a", 0.3186, 0.0629, 0.4808], ["P", "4a", 0.4476, 0.31, 0.2259], ["O", "4a", 0.0512, 0.1249, 0.7032], ["O", "4a", 0.0855, 0.3457, 0.4472], ["O", "4a", 0.168, 0.0782, 0.293], ["O", "4a", 0.2547, 0.4061, 0.771], ["O", "4a", 0.2728, 0.3321, 0.095], ["O", "4a", 0.2838, 0.076, 0.6251], ["O", "4a", 0.3099, 0.4476, 0.5456], ["O", "4a", 0.3568, 0.2863, 0.668], ["O", "4a", 0.3775, 0.0361, 0.0036], ["O", "4a", 0.448, 0.1262, 0.515], ["O", "4a", 0.4724, 0.2127, 0.1838], ["O", "4a", 0.4931, 0.3193, 0.42]]}}, "values": {"volume_Å3_per_atom": 14.62, "density_g_per_cm3": 6.67, "formation_energy_eV_per_atom": -2.102, "band_gap_eV": 4.32, "least_direct_gap_eV": 4.35, "magnetic_order": "none"}, "notes_on_the_results": {"notes": ["Relaxed Pb₃Bi(PO₄)₃: space group Cc, 38 atoms in the primitive cell, 14.62 Å³ per atom, 6.67 g/cm³", "Neighbours: Pb1, Pb2 and Pb3 have 6 O at 2.35 to 2.73 Å [more O from 3.25 Å]. Bi has 6 O at 2.21 to 2.52 Å. P1, P2 and P3 have 4 O at 1.53 to 1.56 Å. O1, O8 and O11 have 1 P at 1.55 Å, 1 Pb at 2.44 to 2.51 Å and 1 Bi at 2.51 to 2.52 Å. O2, O6 and O9 have 1 P at 1.56 Å, 1 Bi at 2.21 to 2.24 Å (P–O–Bi 142 to 146°) and 1 Pb at 2.69 to 2.73 Å. O3, O4, O5, O7 and O10 have 1 P at 1.53 to 1.54 Å and 2 Pb at 2.36 to 2.65 Å. O12 has 1 P at 1.54 Å and 2 Pb at 2.35 and 2.65 Å. The shortest Pb–Pb distance is 3.94 Å and Pb–Bi 3.98 Å.", "Formation energy: −2.102 eV per atom, from fcc Pb (space group Fm-3m), rhombohedral Bi (space group R-3m), black P (space group Cmce; measured enthalpies usually start from red P or else from white P, which lies higher) and O₂ molecules.", "Magnetism: no moments survive from a start with parallel spins.", "Band gap (r²SCAN+D3): 4.32 eV, indirect, from the zone-boundary point k = (1, 0, −0.5) to a point near k = (0.08, 1, −0.4). At their nearest, the two edges' k-points lie 0.13 Å⁻¹ apart. The least direct gap is 4.35 eV, at a point near k = (0.92, 0, −0.52). Spin–orbit coupling, which is left out, may narrow this gap. In our tests on 266 insulators with bismuth, pooled over methods from PBE and r²SCAN to hybrids and G₀W₀, it took 0.45 eV off the gap in the median, and up to 1.7. Here k is in the reciprocal axes of the conventional cell."]}, "run_times": {"this_calculation": ["The learned potential PET-MAD, first guess at the structure, which DFT may not use (38 atoms): 12 s on 4 vCPUs (Intel Xeon).", "r²SCAN+D3 single point, 2 runs (38 atoms): 27 s (72 k-points) and 35 s (3×3×3 k-mesh, spin-polarised) on 16 vCPUs (AMD EPYC).", "r²SCAN+D3 relaxation (38 atoms, 3×3×3 k-mesh, 7 steps): 45 s on 16 vCPUs (Intel Xeon).", "r²SCAN+D3 single point with band energies, 3 runs (38 atoms, 3×3×3 k-mesh): from 15 s (bands at 15 k-points) to 83 s (bands at 49 k-points) on 16 vCPUs, summing to 1.9 min.", "s-dftd3, D3 dispersion energies at several volumes (38 atoms): 1 s on 4 vCPUs (Intel Xeon).", "Together these used 60 vCPU-minutes."]}}